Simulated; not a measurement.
{"material": "amorphous Al₆₁P₂₅Si₁₄ oxide", "nominal_atomic_percent": {"Al": 21.63, "O": 64.54, "P": 8.87, "Si": 4.96}, "how_its_cells_were_made": "The learned potential PET-MAD-S 1.6 cooled 6 melts of about 101 atoms (starting temperature 3400 to 4200 K) at 74 to 92 K/ps, with its pressure corrected to DFT's, to 45% of their starting temperature, and then to 300 K in a few ps. VASP, in r²SCAN+rVV10 without spin, then relaxed each glass's atoms and volume at 0 K. Springs kept the hot anions from pairing. So fast a quench leaves more disorder than a real glass has, and the composition may really crystallise or unmix.", "cells": 6, "density": {"method": "The volume that VASP's r²SCAN+rVV10 gave after the learned potential's quench.", "known_error": "It was 4% from the measured density (root mean square) in 45 oxide glasses and dense films.", "g_per_cm3": 2.72}, "thermal_conductivity": {"method": "Calculated by the harmonic theory of Allen and Feldman, in r²SCAN+rVV10 without spin, by our plane-wave PAW DFT code. That relaxed each cell's atoms again at its volume, to 0.003 eV/Å, and found its force constants by perturbation theory, at 500 eV and Γ. They were interpolated to 4×4×4 wavevectors, with the long-ranged forces of the Born charges. A mode's diffusivity sums its couplings to the others by the heat flux, and we gave that sum's delta function a Gaussian's standard deviation of 1.5 to 1.6 meV, which is four spacings of the lower half of the modes. The modes have Bose–Einstein statistics, and the structure is frozen at every temperature. Anharmonicity, the long free paths of sound waves, any electrons' heat and a film's interfaces are left out.", "known_error": "It usually reads low, and it failed its check on films. For about 55 bulk oxide glasses at room temperature, it gave a median 0.8 of the measured value, and 0.65 to 1.1 for eight in ten. About a quarter of those were measured as diffusivities, which we multiplied by our own heat capacities. For 19 oxide and nitride films the median was 0.8 too, but that range was 0.5 to 1.6, and it predicted the changes between one laboratory's films no better than assuming none. In–Zn and In–Ga–Zn oxides read 0.45 to 0.75, and no oxide of Hf or Zr could be checked. Other temperatures are nearly unchecked, and the cold values can be much lower still, as Si₃N₄'s was at 100 K.", "numerical_tests": "In tests on three to fourteen oxide cells each, other k-points, a higher cutoff or HSE06 moved the value at 300 K by under 2%. Twice the atoms moved Al₂O₃'s by 2%, and SiO₂'s by −1 ± 8%. VASP's force constants, with our own sum, agreed within 3% in two cells.", "at_300_k_w_per_m_k": 0.988, "its_standard_error_over_the_cells": 0.04, "by_cell_at_300_k_w_per_m_k": {"1": 0.95, "2": 1.05, "3": 0.888, "4": 1.05, "5": 1.11, "6": 0.888}, "thermal_diffusivity_at_300_k_mm2_per_s": 0.481, "by_temperature_w_per_m_k": {"100 K": 0.45, "150 K": 0.653, "200 K": 0.8, "250 K": 0.908, "300 K": 0.988, "400 K": 1.1, "500 K": 1.16, "600 K": 1.2}}, "minimum_thermal_conductivity": {"method": "Cahill and Pohl's formula, for comparison, with the speeds of sound from Voigt's averages of VASP's r²SCAN+rVV10 elastic constants. For those a learned potential proposed how the ions follow a strain.", "known_error": "For about 75 oxides and nitrides, the value at 300 K was a median 1.0 times the measured one, and 0.7 to 1.6 for eight in ten. Such cells' Young's moduli average about a fifth under the measured ones, so the speeds are probably a tenth low.", "longitudinal_and_transverse_speeds_km_per_s": [6.55, 3.75], "at_300_k_w_per_m_k": 1.2, "at_high_temperature_w_per_m_k": 1.5}, "thermodynamics": {"method": "Our harmonic sums over the same r²SCAN+rVV10 modes of our DFT code, at constant volume.", "known_error": "They weren't checked against measurements. They leave out anharmonicity, expansion, the glass transition and the configurational entropy.", "heat_capacity_j_per_g_k": {"100 K": 0.251, "150 K": 0.409, "200 K": 0.546, "250 K": 0.66, "300 K": 0.754, "400 K": 0.892, "500 K": 0.982, "600 K": 1.04}, "vibrational_entropy_at_300_k_j_per_k_and_mole_of_atoms": 13.9, "zero_point_energy_mev_per_atom": 99.2}, "vibrations": {"method": "Our sums over the same harmonic r²SCAN+rVV10 modes and Allen–Feldman diffusivities of our DFT code, with the cells pooled. A participation ratio is 1 where all atoms share a mode's energy equally.", "known_error": "They weren't checked against measurements. In four cells of various glasses, VASP's wavenumbers agreed within about 5 cm⁻¹ (root mean square). So small a cell describes the lowest band poorly, and overstates a localised mode's participation ratio.", "columns": ["per cent of the modes", "their mean diffusivity in mm²/s", "per cent of the conductivity at 300 K", "their mean participation ratio at Γ", "per cent of the infrared intensity at Γ, by the Born charges of every cell"], "by_wavenumber_per_cm": {"0 to 100": [4.6, 0.93, 14.2, 0.43, 0.2], "100 to 200": [11.9, 0.673, 26.1, 0.49, 1.1], "200 to 300": [12.6, 0.544, 20.6, 0.47, 2.7], "300 to 400": [13.0, 0.452, 15.9, 0.45, 5.9], "400 to 500": [11.4, 0.352, 9.5, 0.44, 10.8], "500 to 600": [9.2, 0.313, 5.7, 0.4, 8.4], "600 to 700": [8.6, 0.299, 4.1, 0.36, 9.3], "700 to 800": [8.0, 0.208, 2.1, 0.28, 9.2], "800 to 900": [3.7, 0.149, 0.6, 0.11, 9.0], "900 to 1000": [3.0, 0.087, 0.2, 0.07, 7.0], "1000 to 1100": [5.4, 0.109, 0.3, 0.11, 14.0], "1100 to 1200": [6.4, 0.214, 0.6, 0.15, 18.9], "1200 to 1300": [2.1, 0.266, 0.2, 0.12, 3.4], "1300 to 1400": [0.1, 0.026, 0.0, 0.02, 0.2]}}, "dielectric_response": {"method": "Perturbation theory in r²SCAN+rVV10 by our DFT code, on a shifted 2×2×2 mesh, with the ions' part from the harmonic modes at Γ. One soft mode can dominate that part in a cell, so these are medians over every cell.", "known_error": "These weren't themselves checked against measurements. In 356 oxide cells both constants were a median 2% above those of a method in VASP, whose static constant erred by about 25% against measured oxides. That one was 1.6 to 1.8 times too high for five of nine films with much La or Zr, and only 0.4 to 0.6 of the four highest measured constants, those of Nb₂O₅, SrTa₂O₆, LaLuO₃ and a bismuth borate.", "electronic_dielectric_constant": 2.48, "static_dielectric_constant": 5.82, "mean_born_charges_e": {"Al": 2.79, "O": -1.66, "P": 3.53, "Si": 3.15}}, "run_times": ["r²SCAN+rVV10 relaxation, perturbation theory with a field and Allen–Feldman sums in our DFT code, 6 runs (99 to 104 atoms): 311 to 494 s each on 16 vCPUs (AMD EPYC)."]}